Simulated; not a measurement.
{"formula": "Tl3BSe3", "space_group": "P2_1/m", "property": "Seebeck coefficient against doping and temperature", "of": {"carriers": "electrons"}, "method": {"name": "Boltzmann equation at a constant relaxation time, on r²SCAN's bands with spin–orbit coupling and without rVV10", "program": "The DFT code and BoltzTraP2 26.3.1", "known_error": "In our tests on 18 doped crystals with gaps under 1 eV in r²SCAN, it missed 76 measured coefficients by 24 μV/K in the median, and nine in ten by under 100. Our checks add no k-points between the lines that a note describes, so a value can occasionally be off by several times what they show, above all where many bands cross near an edge, as in a supercell."}, "notes": ["Each mass is that of one parabolic band with as many electrons and the same conductivity or Seebeck coefficient. Those are of the electrons alone, and count the undoped crystal's own among them.", "The values without an axis are for grains of all orientations side by side. In so low a symmetry the axes are the conductivity's principal ones, which are found anew at each doping and temperature.", "While one sign of carrier conducts, the coefficient depends on how the relaxation time changes with energy, and not on its length. The second set of values has scattering in proportion to the density of states, which in doped crystals missed measurements by more, nearly always falling short, and sometimes had the wrong sign.", "The highest power factor is sought among the dopings of 10¹⁷ to 10²¹ per cm³ that give the coefficient the carriers' own sign, and leave the Fermi level within 0.5 eV of the gap.", "Doping only moves the Fermi level in the static crystal's bands, which is crude at 10²¹ per cm³. Phonon drag and polarons are left out, and whether the crystal can be so doped or so heated isn't calculated.", "The remaining notes are on the crystal's structure and ground state.", "Without spin–orbit coupling, a narrow gap in r²SCAN+rVV10 of a compound of Sb, Te, Hg or Tl can be too wide as well as too narrow.", "With spin–orbit coupling a gap in r²SCAN+rVV10 is usually too narrow, so it needn't be nearer the real one than the gap without."], "caution": "Some of these results are doubtful; see the notes after them.", "values": {"net_doping_per_cm3": [1e+18, 1e+19, 1e+20, 1e+21], "seebeck_coefficient_microvolt_per_K": {"300 K": [-517, -321, -138, -28], "600 K": [-600, -402, -209, -59], "900 K": [-528, -448, -254, -88]}, "seebeck_coefficient_with_scattering_by_density_of_states_microvolt_per_K": {"300 K": [-478, -283, -108, -8], "600 K": [-558, -361, -170, -27], "900 K": [-463, -403, -210, -48]}, "seebeck_coefficient_by_axis_microvolt_per_K": {"best conducting": {"300 K": [-518, -321, -138, -26], "600 K": [-599, -402, -209, -53], "900 K": [-562, -446, -251, -79]}, "second": {"300 K": [-517, -321, -138, -18], "600 K": [-595, -398, -204, -46], "900 K": [-524, -439, -244, -75]}, "third": {"300 K": [-517, -321, -139, -47], "600 K": [-609, -412, -221, -89], "900 K": [-456, -470, -280, -122]}}, "conductivity_over_relaxation_time_1e18_per_ohm_m_s": {"300 K": [0.056, 0.56, 5.5, 42], "600 K": [0.053, 0.53, 5.2, 40], "900 K": [0.059, 0.49, 4.7, 38]}, "conductivity_over_relaxation_time_by_axis_1e18_per_ohm_m_s": {"best conducting": {"300 K": [0.081, 0.8, 7.8, 60], "600 K": [0.075, 0.75, 7.3, 56], "900 K": [0.081, 0.69, 6.7, 52]}, "second": {"300 K": [0.06, 0.6, 5.8, 39], "600 K": [0.055, 0.55, 5.4, 37], "900 K": [0.059, 0.49, 4.8, 34]}, "third": {"300 K": [0.029, 0.29, 2.8, 26], "600 K": [0.028, 0.28, 2.7, 28], "900 K": [0.036, 0.28, 2.8, 28]}}, "undoped_seebeck_coefficient_microvolt_per_K": {"600 K": -87, "900 K": -95}, "undoped_seebeck_coefficient_with_scattering_by_density_of_states_microvolt_per_K": {"600 K": 76, "900 K": -12}, "undoped_seebeck_coefficient_by_axis_microvolt_per_K": {"best conducting": {"600 K": -269, "900 K": -244}, "second": {"600 K": 258, "900 K": 154}, "third": {"600 K": -416, "900 K": -283}}, "undoped_conductivity_over_relaxation_time_1e18_per_ohm_m_s": {"600 K": 0.00085, "900 K": 0.031}, "undoped_conductivity_over_relaxation_time_by_axis_1e18_per_ohm_m_s": {"best conducting": {"600 K": 0.001, "900 K": 0.038}, "second": {"600 K": 0.001, "900 K": 0.037}, "third": {"600 K": 0.00049, "900 K": 0.019}}, "undoped_carriers_of_each_sign_per_cm3": {"600 K": 8600000000000000.0, "900 K": 3.6e+17}, "fermi_level_above_the_conduction_band_bottom_eV": {"300 K": [-0.09, -0.03, 0.05, 0.28], "600 K": [-0.24, -0.12, 0.02, 0.27], "900 K": [-0.4, -0.22, -0.03, 0.26]}, "conductivity_mass_in_electron_masses": {"300 K": [0.5, 0.5, 0.51, 0.68], "600 K": [0.53, 0.53, 0.55, 0.7], "900 K": [0.58, 0.58, 0.59, 0.74]}, "seebeck_mass_in_electron_masses": {"300 K": [1.2, 1.2, 1.2, 0.94], "600 K": [1.1, 1.1, 1.1, 1.0], "900 K": [1.1, 1.1, 1.1, 1.0]}, "highest_power_factor_over_relaxation_time_1e10_W_per_m_K2_s": {"300 K": 10, "600 K": 24, "900 K": 38}, "doping_at_that_power_factor_per_cm3": {"300 K": 9e+19, "600 K": 2e+20, "900 K": 3e+20}, "seebeck_coefficient_at_that_power_factor_microvolt_per_K": {"300 K": -146, "600 K": -156, "900 K": -160}, "gap_of_these_bands_eV": 0.95}, "structure": {"cell": {"a": 5.546, "b": 10.098, "c": 6.832, "beta": 97.01}, "sites": [["Tl", "2e", 0.1921, 0.25, 0.0201], ["Tl", "4f", 0.2679, 0.5571, 0.6672], ["B", "2e", 0.6071, 0.25, 0.7389], ["Se", "2e", 0.3106, 0.25, 0.5519], ["Se", "4f", 0.2456, 0.5822, 0.1669]], "relaxed_in": "r²SCAN+rVV10", "starting_structure": "a measured one from the Crystallography Open Database"}, "ground_state": {"method": "r²SCAN+rVV10", "program": "dft", "energy_above_hull_meV_per_atom": 0, "magnetic_order": "none"}, "notes_on_the_results": {"notes": ["The undoped crystal's own electrons and holes change the coefficient by 10 μV/K or more up to 10¹⁸ per cm³ at 900 K, and the second set's often at heavier doping and lower temperature too. Those values hang on the gap, and on giving electrons and holes the same relaxation time. r²SCAN usually makes a gap too narrow. HSE06 gives these bands a gap of 1.10 eV.", "The bands have a gap of 0.95 eV, against a gap of 1.09 eV without spin–orbit coupling.", "Within 0.3 eV of their bottom, the conduction bands have minima at a point near k = (0.42, 0, 0.42) (2 valleys), at the zone-boundary point k = (0, 0, 0.5) (one valley) and at the zone-boundary point k = (0.5, 0, −0.5) (one valley, 0.29 eV higher). Here k is in the reciprocal axes of the conventional cell. Valleys with a barrier of under 15 meV between them count as one. Where two bands cross, the interpolation can make the crossing look like a valley.", "The sums count the calculated bands' states within 1.2 eV of the band edges, with BoltzTraP2's limit on the Fermi function's argument (fd._FD_XMAX) set to 60. For the second set, our script finds the mean squared velocity at each energy in bins of 0.005 meV, on up to eight randomly shifted k-meshes.", "BoltzTraP2 interpolated the bands from 1,138 k-points that symmetry leaves distinct, and misses further points near the edges by about 2 meV. The crystal's lattice planes lie up to 10.1 Å apart, so each k-point near a band edge was put on a line of 12 across the zone, at right angles to those planes. As a check, the sums were repeated with lines of half as many, and with a Fourier series that is smoother from one line to the next, each time with other random shifts. That changes the given tables of Seebeck coefficients and conductivities by 2% or less, with a coefficient's size taken as at least 86 μV/K and at most 500.", "The undoped values hang on the gap, and the coefficient above all on the assumption that electrons and holes have the same relaxation time. At 600 K the two sets disagree even in its sign, so the bands alone don't settle it. At 600 K they hold only for a perfect crystal, since a real one's defects can outnumber so few carriers. At 300 K so few carriers cross the gap that they aren't given."]}, "run_times": {"this_property": ["r²SCAN single point (14 atoms, 24 k-points): 13 s on 4 vCPUs (AMD EPYC).", "r²SCAN single point (14 atoms, 108 k-points): 11 s on 16 vCPUs (AMD EPYC).", "r²SCAN single point with band energies, 3 runs (14 atoms, 24 k-points): from 10 s (bands at 57 k-points) to 13 s (bands at 78 k-points) on 16 vCPUs (AMD EPYC), summing to 33 s.", "r²SCAN+SOC single point with band energies, 4 runs (14 atoms, 24 k-points): from 20 s (bands at 38 k-points) to 1.9 min (bands at 129 k-points) on 16 vCPUs, summing to 4.3 min.", "r²SCAN+SOC single point with band energies, 4 runs (14 atoms, 24 k-points): from 90 s to 2.0 min (both of those: bands at 178 k-points) on 16 vCPUs (Intel Xeon), summing to 7.1 min.", "BoltzTraP2, band interpolation and Boltzmann transport, 3 runs (14 atoms, 10 bands): from 26 s (975 irreducible k-points) to 29 s (1,138 irreducible k-points) on 4 vCPUs (AMD EPYC), summing to 82 s.", "BoltzTraP2, band interpolation and search for valleys (14 atoms, 10 bands, 433 irreducible k-points): 5 s on 4 vCPUs (AMD EPYC).", "Together these used 3.3 vCPU-hours."]}}